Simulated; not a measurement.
{"series": "Core levels of the products of the adsorption of the compounds MF6 on bare C54-TiSi₂(001)", "what_changes": "the central atom M", "about": "These values are gathered from the members' own records, and the series may have further members that aren't given here. A pair of members is compared in the methods that have both. The methods disagree on it if two put it in opposite orders, each by more than any stated margin, and it's otherwise too close to tell if one is within that margin. Signs are counted likewise. A percentage is null where the mean size is within the margin. Agreement between methods doesn't show that they're right.", "quantities": [{"quantity": "shift of the named atom's line from the free molecule's, in eV", "methods_and_checks": ["Plane-wave PAW DFT in VASP 6.6.1, as the difference of total energies with and without a core hole, corrected on a surface for the hole's periodic images. Each functional takes the same structure, which r²SCAN+rVV10 in our DFT code relaxed, mostly from a learned potential's proposal. Each element's binding energies are tied to one measured line, so the functionals' agreement on their size shows little, and it's their changes between members that test them. The runs have a frozen core, and on our test molecules r²SCAN's 2p shifts of Al, Si, P and S were on average 6 to 7% larger than all-electron PySCF's, by up to 0.6 eV, and some metals' were off by as large a share or more. A small shift whose initial- and final-state parts nearly cancel can be off by a larger one. A member with unlike atoms of an element gives the sort that its note names. Unless the quantity names an element, that atom can be of another element from one member to the next, as the one that binds comes first. Outside metals each face has its own zero, its vacuum level, so a change of binding energy between faces includes that of their potentials, and spectra wouldn't show it as it stands. Members can differ in their site and coverage, and their own records have the known errors."], "members": [{"member": "SF6", "note": "2p3/2 of S in F3S, bonded to 3 F, and to Si of the surface; counted from free SF6's S bonded to 6 F; its sort is unchecked against measurements", "r²SCAN": -9.78, "RPBE": -9.53, "PBEsol": -9.35}, {"member": "MoF6", "note": "3d5/2 of Mo in F4Mo, bonded to 4 F, and to 2 Si of the surface; counted from free MoF6's Mo bonded to 6 F; its sort is unchecked against measurements", "r²SCAN": -10.84, "RPBE": -10.25, "PBEsol": -10.06}, {"member": "WF6", "note": "4f7/2 of W in F4W, bonded to 4 F, and to 2 Si of the surface; counted from free WF6's W bonded to 6 F; its sort is unchecked against measurements", "r²SCAN": -9.24, "RPBE": -8.72, "PBEsol": -8.56}], "agreement": {"margin": 0.1, "all methods": {"on_each_member's_sign": {"agree": 3, "disagree": 0}, "on_each_pair's_order": {"agree": 3, "disagree": 0}}, "RPBE against r²SCAN": {"on_each_member's_sign": {"agree": 3, "disagree": 0}, "on_each_pair's_order": {"agree": 3, "disagree": 0}, "mean_difference": 0.453, "mean_absolute_difference_as_percent_of_the_mean_size": 4.6, "mean_absolute_difference_in_changes_between_members_as_percent_of_their_mean_size": 21.2}, "PBEsol against r²SCAN": {"on_each_member's_sign": {"agree": 3, "disagree": 0}, "on_each_pair's_order": {"agree": 3, "disagree": 0}, "mean_difference": 0.63, "mean_absolute_difference_as_percent_of_the_mean_size": 6.3, "mean_absolute_difference_in_changes_between_members_as_percent_of_their_mean_size": 21.9}}}, {"quantity": "F 1s binding energy from the Fermi level, in eV", "methods_and_checks": ["Plane-wave PAW DFT in VASP 6.6.1, as the difference of total energies with and without a core hole, corrected on a surface for the hole's periodic images. Each functional takes the same structure, which r²SCAN+rVV10 in our DFT code relaxed, mostly from a learned potential's proposal. Each element's binding energies are tied to one measured line, so the functionals' agreement on their size shows little, and it's their changes between members that test them. The runs have a frozen core, and on our test molecules r²SCAN's 2p shifts of Al, Si, P and S were on average 6 to 7% larger than all-electron PySCF's, by up to 0.6 eV, and some metals' were off by as large a share or more. A small shift whose initial- and final-state parts nearly cancel can be off by a larger one. A member with unlike atoms of an element gives the sort that its note names. Unless the quantity names an element, that atom can be of another element from one member to the next, as the one that binds comes first. Outside metals each face has its own zero, its vacuum level, so a change of binding energy between faces includes that of their potentials, and spectra wouldn't show it as it stands. Members can differ in their site and coverage, and their own records have the known errors."], "members": [{"member": "SF6", "note": "1s of F, bonded to Ti of the surface; its sort is unchecked against measurements", "r²SCAN": 683.83, "RPBE": 683.76, "PBEsol": 683.89}, {"member": "MoF6", "note": "1s of F, bonded to Ti of the surface; its sort is unchecked against measurements", "r²SCAN": 683.6, "RPBE": 683.57, "PBEsol": 683.68}, {"member": "WF6", "note": "1s of F, bonded to Si and Ti of the surface; its sort is unchecked against measurements", "r²SCAN": 685.86, "RPBE": 685.71, "PBEsol": 685.82}], "agreement": {"margin": 0.1, "all methods": {"on_each_member's_sign": {"agree": 3, "disagree": 0}, "on_each_pair's_order": {"agree": 3, "disagree": 0}}, "RPBE against r²SCAN": {"on_each_member's_sign": {"agree": 3, "disagree": 0}, "on_each_pair's_order": {"agree": 3, "disagree": 0}, "mean_difference": -0.0833, "mean_absolute_difference_as_percent_of_the_mean_size": 0.0, "mean_absolute_difference_in_changes_between_members_as_percent_of_their_mean_size": 5.3}, "PBEsol against r²SCAN": {"on_each_member's_sign": {"agree": 3, "disagree": 0}, "on_each_pair's_order": {"agree": 3, "disagree": 0}, "mean_difference": 0.0333, "mean_absolute_difference_as_percent_of_the_mean_size": 0.0, "mean_absolute_difference_in_changes_between_members_as_percent_of_their_mean_size": 5.3}}}, {"quantity": "shift from the substrate's own line, of a surface atom that the species has changed, in eV", "methods_and_checks": ["Plane-wave PAW DFT in VASP 6.6.1, as the difference of total energies with and without a core hole, corrected on a surface for the hole's periodic images. Each functional takes the same structure, which r²SCAN+rVV10 in our DFT code relaxed, mostly from a learned potential's proposal. Each element's binding energies are tied to one measured line, so the functionals' agreement on their size shows little, and it's their changes between members that test them. The runs have a frozen core, and on our test molecules r²SCAN's 2p shifts of Al, Si, P and S were on average 6 to 7% larger than all-electron PySCF's, by up to 0.6 eV, and some metals' were off by as large a share or more. A small shift whose initial- and final-state parts nearly cancel can be off by a larger one. A member with unlike atoms of an element gives the sort that its note names. Unless the quantity names an element, that atom can be of another element from one member to the next, as the one that binds comes first. Outside metals each face has its own zero, its vacuum level, so a change of binding energy between faces includes that of their potentials, and spectra wouldn't show it as it stands. Members can differ in their site and coverage, and their own records have the known errors."], "members": [{"member": "SF6", "note": "2p3/2 of surface Ti bonded to 8 Si, and to F of the species; its sort is unchecked against measurements", "r²SCAN": 1.11, "RPBE": 1.04, "PBEsol": 1.03}, {"member": "MoF6", "note": "2p3/2 of surface Ti bonded to 8 Si, and to F of the species; its sort is unchecked against measurements", "r²SCAN": 0.94, "RPBE": 0.87, "PBEsol": 0.87}, {"member": "WF6", "note": "2p3/2 of surface Ti bonded to 7 Si, and to F of the species; its sort is unchecked against measurements", "r²SCAN": 0.97, "RPBE": 0.92, "PBEsol": 0.92}], "agreement": {"margin": 0.1, "all methods": {"on_each_member's_sign": {"agree": 3, "disagree": 0}, "on_each_pair's_order": {"agree": 2, "disagree": 0, "too_close_to_tell": 1}}, "RPBE against r²SCAN": {"on_each_member's_sign": {"agree": 3, "disagree": 0}, "on_each_pair's_order": {"agree": 2, "disagree": 0, "too_close_to_tell": 1}, "mean_difference": -0.0633, "mean_absolute_difference_as_percent_of_the_mean_size": 6.3, "mean_absolute_difference_in_changes_between_members_as_percent_of_their_mean_size": 11.8}, "PBEsol against r²SCAN": {"on_each_member's_sign": {"agree": 3, "disagree": 0}, "on_each_pair's_order": {"agree": 2, "disagree": 0, "too_close_to_tell": 1}, "mean_difference": -0.0667, "mean_absolute_difference_as_percent_of_the_mean_size": 6.6, "mean_absolute_difference_in_changes_between_members_as_percent_of_their_mean_size": 17.6}}}]}